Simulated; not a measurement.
{"formula": "Cr2Pt6B", "space_group": "Fm-3m", "property": "electric field gradients and quadrupole couplings", "method": {"name": "r²SCAN", "program": "dft", "known_error": "These runs use the DFT code's usual PAW data, as the ground state did."}, "notes": ["The gradients are for atoms at rest. Vzz is the tensor's principal value of largest size.", "Spin–orbit coupling is left out, which can move the gradients at and beside Pt. In our tests it moved some heavy elements' by next to nothing, and Bi's in Bi₂Se₃ by over half.", "We haven't compared a gradient at Pt with measurement, so the known error doesn't cover it.", "The gradients are those of the magnetic state, whose order, uneven filling of the orbitals or slight distortion can give a site a gradient or an asymmetry that the structure's symmetry forbids. Where it makes a site's atoms differ, the largest is given.", "The remaining notes are on the crystal's structure and ground state.", "r²SCAN puts the magnetic metals Cr, Fe and Co too low in energy beside many of their compounds, so one that has been made can seem unstable, most of all where that element is among its competing phases.", "r²SCAN can give a metal moments that are too large, or that the real one lacks, and can choose the wrong order."], "structure": {"cell": {"a": 8.049}, "sites": [["Cr", "8c", 0.25, 0.25, 0.25], ["Pt", "24e", 0.2574, 0, 0], ["B", "4a", 0, 0, 0]], "relaxed_in": "r²SCAN", "starting_structure": "a calculated one from the Alexandria database"}, "values": {"sites": {"Cr": {"Vzz_1e21_V_per_m2": 0.0}, "Pt": {"Vzz_1e21_V_per_m2": -5.14, "asymmetry": 0.0, "Vzz_axis": "along ⟨100⟩ (towards a neighbouring B)"}, "B": {"Vzz_1e21_V_per_m2": 0.0}}}, "ground_state": {"method": "r²SCAN", "program": "dft", "energy_above_hull_meV_per_atom": 33, "magnetic_order": "ferromagnetic"}, "notes_on_the_results": {"notes": ["Among the atoms of Pt, Vzz lies along 3 different directions.", "By Löwdin's projections in the DFT code, Pt's d orbitals hold 8.99 electrons, and dxy + dx²−y² − (dxz + dyz)/2 − dz² is +0.21, with z along the axis of Vzz. These counts move charge from anions to cations, so they compare only between sites with like neighbours, and to about 0.03 electron. A positive imbalance makes Vzz more positive, but uneven p orbitals, which aren't counted, often outweigh it.", "The gradient at Pt is what is left of large parts that cancel."]}, "run_times": {"this_property": ["r²SCAN single point with electric field gradients (9 atoms, 15×15×15 k-mesh, spin-polarised): 35 s on 4 vCPUs (AMD EPYC).", "r²SCAN single point with electric field gradients on a coarser k-mesh as a check, 3 runs (9 atoms, 11×11×11 k-mesh, spin-polarised): 43 to 53 s each on 4 vCPUs (Intel Xeon), summing to 2.4 min.", "r²SCAN search for the lowest filling of the orbitals with electric field gradients on a coarser k-mesh as a check (9 atoms, 11×11×11 k-mesh, spin-polarised): 71 s on 4 vCPUs (Intel Xeon).", "r²SCAN single point (9 atoms, 9×9×9 k-mesh, spin-polarised): 26 s on 4 vCPUs (AMD EPYC).", "Together these used 18 vCPU-minutes."]}}